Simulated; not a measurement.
{"formula": "Na2HgGaF8", "space_group": "Cmmm", "property": "refractive index and optical absorption", "method": {"name": "r²SCAN by independent particles, moved to HSE06's gap, without excitons, local fields, phonons or spin–orbit coupling", "program": "dft", "known_error": "We have no test on magnets, and in our tests on 54 other crystals with direct gaps over 1.2 eV, it missed the refractive index measured below the gap by 3% on average."}, "notes": ["The onsets share the error of HSE06's gap. We have no test on such magnets, and in our tests on 44 magnetic insulators of 3d metals HSE06 missed the measured gap by 0.7 eV on average.", "The remaining notes are on the crystal's structure and ground state.", "r²SCAN can choose the wrong magnetic order, or give one to a crystal that really has none."], "caution": "Some of these results are doubtful; see the notes after them.", "values": {"refractive_index_at_long_wavelengths": 1.7, "electronic_permittivity": 2.92, "refractive_index_at_589_nm": 1.1, "refractive_index_at_589_nm_by_polarisation": {"along a": 0.0, "along b": 1.74, "along c": 1.55}, "birefringence_at_long_wavelengths": 0.323, "birefringence_at_589_nm": 1.737, "abbe_number": null, "onset_of_direct_absorption_at_1_per_μm_eV": 1.9, "onset_above_band_gap_eV": 0.0, "onset_of_direct_absorption_at_10_per_μm_eV": 1.9, "direct_absorption_at_589_nm_per_μm": 0.017, "efficiency_of_an_ideal_solar_cell_0.5_μm_thick_by_direct_absorption_percent": 22.0}, "structure": {"cell": {"a": 6.845, "b": 7.147, "c": 6.677}, "sites": [["Na", "4k", 0, 0, 0.2692], ["Hg", "2b", 0.5, 0, 0], ["Ga", "2c", 0.5, 0, 0.5], ["F", "4g", 0.2054, 0, 0], ["F", "4h", 0.232, 0, 0.5], ["F", "8n", 0, 0.3189, 0.2828]], "relaxed_in": "r²SCAN", "starting_structure": "a calculated one from the Alexandria database"}, "ground_state": {"method": "r²SCAN", "program": "dft", "energy_above_hull_meV_per_atom": 37, "magnetic_order": "antiferromagnetic"}, "notes_on_the_results": {"notes": ["Every transition is moved up by 1.10 eV, which makes the least direct gap 1.90 eV, as in HSE06. That is also its band gap.", "The transition across r²SCAN's least direct gap is weak: its Kane energy 2|p|²/m is 0.08 eV, as a mean over polarisations (0.23 along a, 0.00 along b and 0.00 along c). That is summed over the 2 transitions within about 0.03 eV of the lowest. No transition at that point up to 3.0 eV higher has a mean Kane energy of 1 eV. But absorption is strong just above that gap, so the transition across the least direct gap doesn't describe the edge.", "The polarisations' onsets lie close together: their spread, from where one reaches 1 per μm to where all do, is 0.01 eV.", "Up to 9 eV, the mean ε₂, smoothed by 0.1 eV, has peaks of 3.8 at 1.9 eV, 1.2 at 3.8 eV, 5.4 at 4.4 eV and 0.76 at 8.8 eV.", "Light of 589 nm lies above the direct gap, so the index there is the real part of a complex one, which we haven't tested and which can change fast with the wavelength. The mean index doesn't rise from 656 nm to 486, where it is 3.20 and 1.61, so it has no Abbe number.", "The mean indices, the absorption, its onsets and the efficiency are from n and k averaged over the three principal polarisations, whose permittivities are the eigenvalues of the complex tensor. The electronic permittivity is the mean of those eigenvalues in the static limit, and so needn't be the mean index squared. At 589 nm the three polarisations have indices of 0.00, 1.55 and 1.74, and coefficients 4πk/λ of 25, 0.04 and 0.02 per μm. Where the polarisations differ much, a real film or powder can be far from their mean, depending on its grains' size and orientation. For the first polarisation, ε₁ is negative, with next to no ε₂, so no transition absorbs that light and it is reflected. The index, which is the real part of a complex one, is then nearly zero. The coefficient only says how fast the light dies away inside the crystal, and counts as zero in the mean. Strong transitions at lower photon energies push at least one polarisation's ε₁ near or below zero there. Local fields and those transitions' lifetimes would move and weaken that resonance, so the values at this wavelength are only rough.", "Sunlight (AM1.5G) offers 17.1 mA/cm² above the band gap of 1.90 eV, of which a film 500 nm thick on a mirror, with no reflection at its front, absorbs 15.0. With only the radiative loss of a perfect absorber with that gap, a film's efficiency would be 22.0%. That is as uncertain as the absorption near the edge.", "At photon energies where a polarisation has a negative ε₁ and an ε₂ under 0.05, it reflects light and hardly absorbs it, so its k counts as zero in the absorption, the onsets and the efficiency. That holds for a uniform film, and for these smeared lines, which have no far tails. Lines with tails could absorb much of that light, and so could a film of very fine grains, unless all three ε₁ are negative. Counting that k would raise the efficiency from 22.0 to 24.3%.", "The shift exceeds the gap that it corrects, so the strength of the absorption near the edge is uncertain. Where that absorption is strong, the index is uncertain too, even at long wavelengths. In a magnet one shift for all transitions is crude, and those within an ion's own shell, which colour many such crystals, are missing. If p, d or f levels of Hg form a band edge, spin–orbit coupling mixes them, which can brighten a weak or forbidden transition, though not one that parity forbids.", "The order of its spins splits polarisations that the given structure makes alike, so the spread of the onsets is unsure, and the birefringence may owe something to that order.", "The remaining notes are on the crystal's structure and ground state.", "At its size, the gap in r²SCAN is typically 20 to 40% too narrow, by our tests, and can be under half the real one."]}, "run_times": {"this_property": ["HSE06 single point with band energies (24 atoms, 30 k-points, bands at 10 k-points, spin-polarised): 2.6 min on 16 vCPUs (Intel Xeon).", "r²SCAN single point with independent-particle optics (24 atoms, 128 k-points, 178 bands, k·p interpolation between the k-points, spin-polarised): 79 s on 16 vCPUs (Intel Xeon).", "r²SCAN single point with independent-particle optics (24 atoms, 128 k-points, 1 k-point for the optics, 31 empty bands, spin-polarised): 34 s on 16 vCPUs (Intel Xeon).", "Together these used 71 vCPU-minutes."]}}